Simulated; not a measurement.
{"formula": "PrCr4Al8", "space_group": "I4/mmm", "property": "Bader charges", "method": {"name": "r²SCAN, with Bader's analysis of the density", "program": "our DFT code", "known_error": "In our tests on ten compounds of lanthanides with 4f in the core, our DFT code's charge on the lanthanide was 0.03 to 0.08 e higher than VASP's, and no other element's differed by more."}, "notes": ["Sites are numbered by element in the order of the structure's list, and are given only where an element's atoms differ by 0.05 e or more.", "A Bader charge is not an oxidation state: in a salt it's usually smaller, and in an alloy it also counts how the atoms share the space.", "Our own script averages the atoms' charges, and gives any maximum of the density on a bond between two like atoms of a non-metal or metalloid to those atoms.", "Electrons between the atoms, as in an electride, count as an atom's unless the density has a maximum there.", "The remaining notes are on the crystal's structure and ground state.", "Pr is calculated as trivalent, with its 4f electrons held in the core, so their moment and levels are left out. Its PAW file is pslibrary's, regenerated with an added f projector that was set by agreement with VASP.", "r²SCAN puts the magnetic metals Cr, Fe and Co too low in energy beside many of their compounds, so one that has been made can seem unstable, most of all where that element is among its competing phases.", "r²SCAN can give a metal moments that are too large, or that the real one lacks, and can choose the wrong order."], "values": {"mean_charges_e": {"Pr": 1.34, "Cr": -0.4, "Al": 0.03}, "charges_of_unlike_sites_e": {"Al1": 0.1, "Al2": -0.04}, "mean_basin_volumes_Å3": {"Pr": 20.7, "Cr": 16.5, "Al": 16.2}}, "structure": {"cell": {"a": 9.113, "c": 5.219}, "sites": [["Pr", "2a", 0, 0, 0], ["Cr", "8f", 0.25, 0.25, 0.25], ["Al", "8i", 0.3509, 0, 0], ["Al", "8j", 0.2717, 0.5, 0]], "relaxed_in": "r²SCAN", "starting_structure": "a calculated one from the Materials Project"}, "ground_state": {"method": "r²SCAN", "program": "our DFT code", "energy_above_hull_meV_per_atom": 7, "magnetic_order_without_4f_moments": "antiferromagnetic"}, "run_times": {"this_property": ["Our DFT code, r²SCAN single point with Bader charges (26 atoms, 192 k-points, spin-polarised): 44 s on 16 vCPUs (AMD EPYC)."]}}